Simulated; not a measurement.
{"formula": "Cu2FeSbO6", "space_group": "Ibca", "property": "relaxed structure and formation energy", "method": {"name": "r²SCAN+U (U = 3 eV on Cu and 2.5 eV on Fe)", "program": "dft", "known_error": "On oxides, oxysalts and halides of mono- and divalent Cu in our tests, each left out of the fit of its elements' energies, it missed measured formation enthalpies by 0.02 eV per atom on average. Its competing phases and elements may have used any of our builds. Put on one zero, their energies agreed within 0.13 meV per atom in nine of ten, but about one magnetic run in fifty ended in another state."}, "notes": ["A learned potential took the relaxation's first steps, and DFT finished it. No distortion of lower symmetry was looked for, except any that an order of spins or orbitals brings, so the crystal may be unstable against one.", "The values with spin–orbit coupling rest on a further run, with no atom moved and the spins started along c. All the others leave it out.", "The hull is built from a list of measured and predicted phases of these elements, in the same method. Most of those were relaxed by a learned potential and then loosely by DFT, which in a few left the potential's cell as it was.", "The energies of the metals with a U, and of O₂, F₂ and Cl₂, each have a shift that is fitted to measured formation enthalpies.", "A label such as Cu1 counts that element's sites, in the structure's order.", "The formation energy is relative to Cu's fitted energy, Fe's fitted energy, rhombohedral Sb and O₂'s fitted energy.", "Its gap is called direct or indirect in the zone of the magnetic cell, which is twice as large as the crystal's primitive cell and folds its bands.", "In our tests on ten oxides and oxychlorides of divalent Cu, the gap in r²SCAN with a U missed measured ones by 0.4 eV on average, and was from 1.0 too narrow to 0.4 too wide.", "r²SCAN+U can choose the wrong magnetic order, or give one to a crystal that really has none.", "Where Cu is beyond divalent, the gap and the moments can be false: r²SCAN with a U gave both to LaCuO₃, whose films are paramagnetic metals (Wang et al., arXiv:2504.07369, 2025)."], "caution": "Some of these results are doubtful; see the notes after them.", "values": {"formation_energy_eV_per_atom": -1.313, "energy_above_hull_meV_per_atom": 28, "band_gap_eV": 1.99, "gap_is_direct": false, "least_direct_gap_eV": 2.02, "density_g_per_cm3": 6.06, "volume_Å3_per_atom": 10.98, "magnetic_order": "antiferromagnetic", "kind_of_order_is_decided_in_this_method": false, "net_moment_μB_per_formula_unit": 0.0, "formation_energy_with_spin_orbit_eV_per_atom": -1.309, "band_gap_with_spin_orbit_eV": 1.98, "dimensions_of_bonding": 3, "is_polar": false, "nearest_neighbours_Å": {"Cu–O": 1.91, "Sb–O": 1.96, "Fe–O": 1.97}, "neighbours": {"Cu1 and Cu2": "6 O (4 at 1.91 to 2.04 and 2 at 2.37 to 2.40 Å)", "Fe": "6 O (2 at 1.97, 2 at 2.03 and 2 at 2.16 Å)", "Sb": "6 O (2 at 1.96, 2 at 1.99 and 2 at 2.03 Å) [SbO₆ octahedron, angles 83 to 97°]", "O1": "2 Cu at 1.97 and 2.04 Å, 1 Sb at 2.03 Å and 1 Fe at 2.16 Å", "O2 and O3": "2 Cu (1 at 1.91 to 2.03 and 1 at 2.37 to 2.40 Å), 1 Sb at 1.96 to 1.99 Å and 1 Fe at 1.97 to 2.03 Å"}, "shortest_distances_of_other_pairs_Å": {"Fe–Sb": 3.12, "Cu–Fe": 3.13, "Cu–Sb": 3.19, "Cu–Cu": 3.19}, "lowest_mixture_of_other_formulas": [{"formula": "FeSbO4", "space_group": "I4_1md", "share_of_atoms": 0.6, "formation_energy_eV_per_atom": -1.694, "structure_is_from": "the Materials Project"}, {"formula": "CuO", "space_group": "C2/c", "share_of_atoms": 0.4, "formation_energy_eV_per_atom": -0.813, "structure_is_from": "the Materials Project"}], "energy_above_that_mixture_meV_per_atom": 28}, "structure": {"cell": {"a": 9.598, "b": 9.511, "c": 9.622}, "sites": [["Cu", "8c", 0.0281, 0, 0.25], ["Cu", "8e", 0, 0.25, 0.0301], ["Fe", "8d", 0.25, 0.4595, 0], ["Sb", "8b", 0.25, 0.25, 0.25], ["O", "16f", 0.111, 0.1198, 0.6576], ["O", "16f", 0.1255, 0.1762, 0.3948], ["O", "16f", 0.1729, 0.0986, 0.1302]], "relaxed_in": "r²SCAN+U (U = 3 eV on Cu and 2.5 eV on Fe)", "before_relaxation": {"source": "a calculated one from the Materials Project", "space_group": "Ibca", "cell": {"a": 9.663, "b": 9.708, "c": 9.717}, "sites": [["Cu", "8c", 0.0274, 0, 0.25], ["Cu", "8e", 0, 0.25, 0.0287], ["Fe", "8d", 0.25, 0.4609, 0], ["Sb", "8b", 0.25, 0.25, 0.25], ["O", "16f", 0.108, 0.1207, 0.6576], ["O", "16f", 0.1245, 0.1726, 0.3959], ["O", "16f", 0.1729, 0.0997, 0.1284]]}}, "notes_on_the_results": {"notes": ["Through its 6 O, each Cu shares edges with 2 Cu, 2 Fe and 2 Sb, and corners with 2 Cu (Cu–O–Cu 114°), 2 Fe and 2 Sb. Through its 6 O, Fe shares edges with 4 Cu and 2 Sb, and corners with 4 Cu and 2 Sb. Through its 6 O, Sb shares edges with 4 Cu and 2 Fe, and corners with 4 Cu and 2 Fe.", "No other structure of this formula was found to lie lower.", "The magnetic order is undecided, since the lowest states are too close to rank with confidence.", "In its magnetic order, a distortion shifts atoms by up to 0.01 Å, which is averaged out in the structure that is given.", "Occupations of the d shells' natural orbitals, out of 1 for each spin, with U = 3 eV on Cu and 2.5 eV on Fe: Cu1, majority 1.00 × 3, 0.99 × 2 and minority 1.00 × 3, 0.99, 0.32; Cu2, majority 1.00 × 3, 0.99 × 2 and minority 1.00 × 3, 0.99, 0.32; Fe, majority 1.00 × 3, 0.99 × 2 and minority 0.27, 0.22, 0.11, 0.10, 0.08.", "The electrons with a U may settle in several states, and this is the lowest that a search found in this cell."]}, "run_times": {"relaxation_and_ground_state": ["The learned potential PET-OMat, first guess at the structure, which DFT may not use (40 atoms): 12 s on 4 vCPUs (AMD EPYC).", "r²SCAN+U single point, 25 runs (spin-polarised): from 7 s (40 atoms, 3×3×3 k-mesh) to 80 s (80 atoms, 54 k-points) on 16 vCPUs (AMD EPYC), summing to 8.7 min.", "r²SCAN+U single point (40 atoms, 3×3×3 k-mesh, light settings): 16 s on 4 vCPUs (AMD EPYC).", "r²SCAN+U search for the lowest filling of the orbitals (40 atoms, 2×2×2 k-mesh, spin-polarised, light settings): 87 s on 4 vCPUs (AMD EPYC).", "r²SCAN+U search for the lowest filling of the orbitals (80 atoms, 4 k-points, spin-polarised, light settings): 22 s on 16 vCPUs (AMD EPYC).", "r²SCAN+U relaxation, 3 runs (3×3×3 k-mesh, spin-polarised): from 16 s (40 atoms, 5 steps) to 69 s (80 atoms, 6 steps) on 16 vCPUs (AMD EPYC), summing to 1.7 min.", "r²SCAN+U single point with band energies, 4 runs (80 atoms, spin-polarised): from 45 s (8 k-points, bands at 16 k-points) to 3.7 min (54 k-points, bands at 47 k-points) on 16 vCPUs (AMD EPYC), summing to 7.8 min.", "r²SCAN+U+SOC single point with band energies (80 atoms, 8 k-points, bands at 16 k-points): 3.5 min on 16 vCPUs (AMD EPYC).", "Together these used 6.0 vCPU-hours."]}}